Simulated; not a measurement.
{"formula": "Ba6Ni7F26", "space_group": "Immm", "property": "lattice thermal conductivity", "of": {"temperature_K": 300}, "method": {"name": "the phonons' Boltzmann equation by relaxation times, with three-phonon and isotope scattering but none by spins, and wave-like tunnelling between branches, on forces from r²SCAN+U", "program": "The DFT code and phono3py 4.13, with our own scripts for the force constants", "known_error": "In our tests near 300 K, some in PBEsol, crystals that were too anharmonic for this method or had imaginary modes came out at 0.3 to 4 times the measured value."}, "notes": ["The crystal is taken as perfectly ordered, and any mixing of its elements on one kind of site, as in a solid solution, would usually lower the conductivity, and greatly if their masses differ widely.", "The forces are those of the ferrimagnetic state that was calculated, at 0 K. Heat that the spins carry is left out, and so is their scattering of phonons. That scattering would lower the lattice's part, above all where the spins are disordered. In our test at 300 K, MnF₂, MnO and MnTe, and NiO and Fe₂O₃ with a U, came out at 0.7 to 1.4 times their measured conductivities, but Cr₂O₃ at 3.4 times.", "An element's sites are numbered in the order in which the structure lists them.", "Wavevectors q are in the reciprocal axes of the conventional cell.", "The remaining notes are on the crystal's structure and ground state.", "In our tests on five chlorides and bromides, the gap in r²SCAN with a U was up to 1.5 eV too narrow. We have tested no fluoride, whose gap may be several eV too narrow.", "r²SCAN+U can choose the wrong magnetic order, or give one to a crystal that really has none."], "caution": "Some of these results are doubtful; see the notes after them.", "structure": {"cell": {"a": 5.867, "b": 12.201, "c": 15.056}, "sites": [["Ba", "4i", 0, 0, 0.1463], ["Ba", "8l", 0, 0.2387, 0.3517], ["Ni", "2b", 0, 0.5, 0.5], ["Ni", "4f", 0.2525, 0.5, 0], ["Ni", "4g", 0, 0.2322, 0], ["Ni", "4j", 0.5, 0, 0.274], ["F", "4i", 0, 0, 0.4091], ["F", "4j", 0.5, 0, 0.1317], ["F", "4j", 0.5, 0, 0.4089], ["F", "8l", 0, 0.2204, 0.1289], ["F", "8n", 0.2507, 0.1121, 0], ["F", "8n", 0.2623, 0.3356, 0], ["F", "16o", 0.2351, 0.385, 0.2429]], "relaxed_in": "r²SCAN+U (U = 2.4 eV on Ni)", "starting_structure": "a guess, made by putting other elements into another crystal's structure, and relaxing or resizing it with learned potentials"}, "values": {"conductivity_W_per_m_K": null}, "ground_state": {"method": "r²SCAN+U", "program": "dft", "energy_above_hull_meV_per_atom": 0, "magnetic_order": "ferrimagnetic"}, "notes_on_the_results": {"notes": ["The conductivity isn't settled, since the fitted force constants give imaginary phonons, among them a long sound wave of 4i cm⁻¹ at q = (0, 1/6, 0) (in the Brillouin zone of Immm), moving the atoms mostly along c, with 41% of its kinetic energy on Ba (30% on Ba2 and 11% on Ba1), 38% on F and 20% on Ni, which may be the fit's error or a real instability.", "With the imaginary modes simply left out, phono3py gives 1.1 W/(m K) at 300 K, as a mean over directions, with principal values from 0.96 to 1.3. That is by relaxation times and tunnelling, and without four-phonon scattering. It may be far off, and counts as no value. In our test in DFT, five real crystals with modes of up to 110i cm⁻¹ came out at 0.3 to 1.9 times their measured conductivities.", "Its harmonic spectrum, by frozen waves, leaves it unsettled whether any mode is imaginary. The lowest came out at 11i cm⁻¹ at Γ."]}, "run_times": {"this_property": ["Drawing of randomly displaced supercells: 3 s on 4 vCPUs (AMD EPYC).", "r²SCAN+U single point, 42 runs (spin-polarised): from 25 s (156 atoms, 2 k-points) to 3.0 min (195 atoms, 4 k-points) on 16 vCPUs (AMD EPYC), summing to 43 min.", "PBEsol+U single point (39 atoms, 24 k-points, spin-polarised): 37 s on 4 vCPUs (AMD EPYC).", "PBEsol+U single point (39 atoms, 81 k-points, spin-polarised): 29 s on 16 vCPUs (AMD EPYC).", "PBEsol+U relaxation (39 atoms, 24 k-points, spin-polarised, 5 steps): 22 s on 16 vCPUs (AMD EPYC).", "PBEsol+U single point with band energies, 3 runs (39 atoms, 81 k-points, spin-polarised): from 34 s (bands at 11 k-points) to 82 s (bands at 61 k-points) on 16 vCPUs (AMD EPYC), summing to 2.8 min.", "PBEsol+U DFPT permittivity and Born charges with their ground state (39 atoms, 24 k-points, further k-points of its own for the field's response, spin-polarised): 2.0 min on 16 vCPUs (AMD EPYC).", "phono3py, harmonic phonons, after a fit of force constants to given forces (39 atoms, 126 q-points): 2.8 min on 16 vCPUs (AMD EPYC).", "phono3py, phonon Boltzmann transport by relaxation times with three-phonon scattering, after a fit of force constants to given forces (39 atoms, 126 q-points): 6.3 min on 16 vCPUs (AMD EPYC).", "Together these used 16 vCPU-hours."]}}